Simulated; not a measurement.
{"formula": "Zn2SeS", "space_group": "P3m1", "property": "point defect", "of": {"defect": "interstitial H"}, "method": {"name": "r²SCAN supercell at one k-point, searched from several starting structures in PBEsol, corrected for its size, and set against HSE06's band edges", "program": "VASP 6.6.1, with our DFT code for the band edges and the permittivity, and pydefect 0.10.1 for the correction", "known_error": "Hydrogen's levels were 0.07 eV from measured ones on average in eight semiconductors; formation energies were 0.5 eV off for Schottky and Frenkel pairs, nearly all in halides, and a like calculation of neutral oxygen vacancies was 0.8 eV off."}, "notes": ["Charges from +1 to −1 were calculated, in a supercell of 48 atoms whose images lie 10.1 Å apart. There, at one mean-value k-point, away from Γ, VASP relaxed eleven defect structures with PBEsol, and then, with r²SCAN, the best at each charge that the defect held. A relaxation stops, often at its first step in the second functional, once it is predicted to gain under 4 meV more in the first or 8 meV in the second, and that gain is counted. One that runs out of steps may have up to 50 meV left. The size correction (after Kumagai and Oba) uses a static permittivity of 8.7 to 9.2 by axis.", "H₂ is taken as no richer than at 1000 K and 1 bar, and all else is at 0 K. Steam and hydrogen's other gaseous compounds are counted only as solids at 0 K, so in a crystal that hydrogen reduces easily the true formation energy is higher.", "Only its likeliest places were calculated, so a lower one may have been missed. Only the nearest neighbours are listed, so longer bonds may be left out. HSE06 often makes so wide a gap too narrow, by a few tenths of an eV or, in the widest, by over 2 eV, so levels may lie further from one edge or both than is given, and one just inside the true gap may be missed. The edges' error also passes into the formation energies of charged states, and of those with a shallow or localised carrier.", "The remaining notes are on the crystal's structure and ground state.", "The gap in r²SCAN is typically 20 to 30% too narrow, by our tests."], "caution": "The crystal's structure or ground state is in some doubt; see the notes after the results.", "structure": {"cell": {"a": 3.903, "c": 6.411}, "sites": [["Zn", "1a", 0, 0, 0], ["Zn", "1b", "1/3", "2/3", 0.4775], ["Se", "1a", 0, 0, 0.6166], ["S", "1b", "1/3", "2/3", 0.1136]], "relaxed_in": "r²SCAN", "starting_structure": "a calculated one from the Open Quantum Materials Database"}, "values": {"host_band_gap_eV": 2.66, "stable_charges": [1, -1], "transition_levels": [{"charges": "+1/-1", "above_valence_band_eV": 1.65, "below_conduction_band_eV": 1.01}], "formation_energy_with_fermi_level_at_valence_band_top_eV": {"+1": 0.74, "-1": 4.04}, "formation_energy_with_fermi_level_in_mid_gap_eV": 2.06, "growth_for_these_energies": {"favours_the_defect": "most", "chemical_potentials_from_elements_at_0_K_eV": {"H": -0.71}, "in_equilibrium_with": ["H₂ gas at 1000 K and 1 bar"]}}, "ground_state": {"method": "r²SCAN", "program": "our DFT code", "energy_above_hull_meV_per_atom": 16, "magnetic_order": "none"}, "notes_on_the_results": {"notes": ["Aligned by the mean electrostatic potential, HSE06's valence-band top lies 0.36 eV below r²SCAN's, and its conduction-band bottom 0.21 eV above r²SCAN's, whose gap is 2.08 eV with the supercell's settings. Unless it is said below, a deep level stays put while those edges move, so its depth changes by that edge's shift.", "The level (+1/−1) takes more than one electron at once (negative U), and there the charge 0 lies 0.49 eV higher with its electron self-trapped (and its self-interaction taken out).", "At a charge of +1, it has 1 S at 1.35 Å, and one Zn atom has moved 0.9 Å away from it. At a charge of −1, it has 2 Zn at 1.71 Å.", "The following capture's numbers are only for information, and aren't settled, since one of its two states is never stable. At a charge of 0 the defect can capture a hole from the valence-band top, which frees 2.14 eV. The atoms then move, by 4.8 amu^½ Å in mass-weighted distance, and give 1.15 eV to phonons, so the emission peaks at 0.98 eV. Of that relaxation, 0.12 eV is the correction for the cell's size, mostly for the ions' polarisation beyond it. The motion and its forces are only those within the cell. By the forces that set off that motion, the phonons' mean energy is 145 meV, and so the Huang–Rhys factor is 7.9. That makes the band 0.97 eV wide at half its height in the cold, and 0.97 eV at 300 K. The two states' parabolas cross 0.21 eV up, which is the classical barrier to capture without light. Any error in HSE06's gap passes into these energies. This capture is at the level (+1/0), 2.14 eV above the valence-band top and 0.52 eV below the conduction-band bottom. That isn't among the levels above, since the state at a charge of 0 misses being stable by 0.49 eV where it comes nearest. In that state the electron traps itself. 33% of its orbital is on one S, with 22% on one Zn and 13% on one H nearby. The S's bond to H, of 1.35 Å, lengthens by 0.31 Å, and its 3 bonds to Zn, of 2.44 Å, shorten by 0.09 Å. The S moves 0.22 Å relative to those neighbours. Of the atoms that hold it, one H and one Zn close from 2.20 to 1.66 Å.", "With the Fermi level at the valence-band top, the formation energy is 2.87 eV at a charge of 0. By these runs that charge is never stable.", "The remaining notes are on the crystal's structure and ground state.", "Another structure of this formula, one from the Materials Project in space group P-4m2, lies 6 meV per atom below the crystal."]}, "run_times": {"this_property": ["Our DFT code, r²SCAN single point (4 atoms, 144 k-points): 4 s on 4 vCPUs (AMD EPYC).", "Our DFT code, HSE06 single point (4 atoms, 144 k-points): 11 s on 16 vCPUs (AMD EPYC).", "Our DFT code, r²SCAN single point with band energies (4 atoms, 288 k-points, bands at 4 k-points): 7 s on 4 vCPUs (AMD EPYC).", "Our DFT code, r²SCAN DFPT Γ-point phonons, permittivity and Born charges with their ground state (4 atoms, 240 k-points, further k-points of its own for the field's response): 36 s on 4 vCPUs (AMD EPYC).", "pydefect, finite-size charge corrections, 15 runs: 2 to 3 s each on 4 vCPUs (AMD EPYC), summing to 41 s.", "Its runs, timed or not, include those on the perfect crystal, and any on an element, but not those behind its hull of competing phases."]}}